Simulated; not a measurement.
{"formula": "Bi4MnSe7", "space_group": "Cm", "property": "band gap and magnetic moments under pressure", "method": {"name": "r²SCAN+rVV10, from cells of slightly less and more volume with the shape and atoms relaxed, at 0 K", "program": "dft", "known_error": "In our tests of r²SCAN on nine mostly stiff crystals without moments, the gap's dE/d ln V was on average 1.0 eV from the measured one and its dE/dP 7 meV per GPa, though a soft crystal's error per GPa can be many times that, and those tests say nothing of a magnet's slopes."}, "notes": ["The values leave out spin–orbit coupling.", "The remaining notes are on the crystal's structure and ground state.", "A non-collinear magnetic order, of which none was calculated, may be lower.", "The ground state's band edges weren't searched for again with spin–orbit coupling, so its gap with that may be too wide. The ground state's two gaps alone don't show whether spin–orbit coupling has inverted the bands.", "Without spin–orbit coupling, the gap in r²SCAN+rVV10 of a compound of Pb, Bi or Po can be far wider than the real one, as it is in PbTe and Bi₂Te₃.", "With spin–orbit coupling a gap in r²SCAN+rVV10 is usually too narrow, unless the bands are inverted, so it needn't be nearer the real one than the gap without.", "r²SCAN+rVV10 can choose the wrong magnetic order, or give one to a crystal that really has none."], "caution": "Some of these results are doubtful; see the notes after them.", "structure": {"cell": {"a": 13.452, "b": 4.096, "c": 12.434, "beta": 105.13}, "sites": [["Bi", "2a", 0, 0, 0], ["Bi", "2a", 0.1441, 0, 0.4313], ["Bi", "2a", 0.309, 0, 0.1499], ["Bi", "2a", 0.6507, 0, 0.7406], ["Mn", "2a", 0.8886, 0, 0.5664], ["Se", "2a", 0.0147, 0, 0.7658], ["Se", "2a", 0.281, 0, 0.6393], ["Se", "2a", 0.3438, 0, 0.9397], ["Se", "2a", 0.5187, 0, 0.5261], ["Se", "2a", 0.662, 0, 0.0285], ["Se", "2a", 0.7653, 0, 0.3679], ["Se", "2a", 0.9653, 0, 0.2151]], "relaxed_in": "r²SCAN+rVV10", "starting_structure": "a calculated one from the Alexandria database"}, "values": {"gap_slope_with_pressure_meV_per_GPa": null, "gap_slope_with_log_volume_eV": null, "least_direct_gap_slope_with_log_volume_eV": null, "log_moment_slope_with_log_volume": null, "hydrostatic_bulk_modulus_GPa": null}, "ground_state": {"method": "r²SCAN+rVV10", "program": "dft", "energy_above_hull_meV_per_atom": 21, "band_gap_eV": 0.95, "band_gap_with_spin_orbit_eV": 0.28, "magnetic_order": "antiferromagnetic"}, "notes_on_the_results": {"notes": ["Under pressure the cell has a strain that costs next to nothing, so no slope is given.", "Its elastic constants didn't settle whether the structure is mechanically stable, and these results are for it with its symmetry kept.", "The remaining notes are on the crystal's structure and ground state.", "Another structure of this formula, one built by analogy with a form of Bi₄MnS₇, in space group C2/m, lies 10 meV per atom below the crystal."]}, "run_times": {"this_property": ["r²SCAN+rVV10 relaxation in a fixed cell, 7 runs (24 atoms, 72 k-points, spin-polarised): from 2.8 min (6 steps) to 12 min (10 steps) on 16 vCPUs, summing to 37 min."]}}